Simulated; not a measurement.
{"formula": "NaAlP2S6", "space_group": "Fdd2", "property": "elastic stiffness", "method": {"name": "r²SCAN, from the stresses under strains of about 1% with the atoms relaxed, at 0 K", "program": "dft", "known_error": "In our tests of r²SCAN on semiconductors and insulators without moments, the bulk modulus was typically 6% from the measured one (167 crystals), and the shear modulus 4%, mostly too high (57)."}, "notes": ["The constants are the independent ones, in Voigt's notation, with x along a and y in the plane of a and b.", "The first three moduli are a polycrystal's, as Hill's means of Reuss's and Voigt's bounds, and they give the sound speeds and the Debye temperature. The hydrostatic bulk modulus is a single crystal's, in the limit of zero pressure. The minimum conductivity is Cahill's estimate of what vibrations alone would carry in the same solid fully disordered, at high temperature, and isn't the crystal's.", "An elastically stable crystal can still have unstable vibrations.", "The remaining notes are on the crystal's structure and ground state.", "The gap in r²SCAN is typically 20 to 30% too narrow, by our tests."], "caution": "Some of these results are doubtful; see the notes after them.", "structure": {"cell": {"a": 8.198, "b": 11.026, "c": 20.862}, "sites": [["Na", "8a", 0, 0, 0], ["Al", "8a", 0, 0, 0.3361], ["P", "16b", 0.1102, 0.4409, 0.6758], ["S", "16b", 0.0038, 0.2786, 0.8487], ["S", "16b", 0.03, 0.2392, 0.5099], ["S", "16b", 0.034, 0.267, 0.668]], "relaxed_in": "r²SCAN", "starting_structure": "a calculated one from the Materials Project"}, "values": {"bulk_modulus_GPa": 22.6, "shear_modulus_GPa": 13.4, "young_modulus_GPa": 33.6, "poisson_ratio": 0.25, "elastically_stable": true, "elastic_constants_GPa": {"C11": 21.4, "C12": 14.6, "C13": 12.4, "C22": 37.2, "C23": 18.6, "C33": 82.7, "C44": 21.3, "C55": 7.1, "C66": 17.6}, "density_g_per_cm3": 2.14, "hydrostatic_bulk_modulus_GPa": 19.3, "bulk_modulus_bounds_GPa": [19.3, 25.8], "shear_modulus_bounds_GPa": [11.2, 15.6], "universal_anisotropy_index": 2.3, "bulk_over_shear_modulus": 1.68, "young_moduli_along_x_y_z_GPa": [15.3, 25.9, 71.7], "linear_compressibilities_along_x_y_z_per_TPa": [37.4, 10.1, 4.21], "longitudinal_sound_speed_km_per_s": 4.34, "transverse_sound_speed_km_per_s": 2.5, "mean_sound_speed_km_per_s": 2.78, "debye_temperature_K": 288, "minimum_lattice_thermal_conductivity_W_per_m_K": 0.63}, "ground_state": {"method": "r²SCAN", "program": "dft", "energy_above_hull_meV_per_atom": 0, "magnetic_order": "none"}, "notes_on_the_results": {"notes": ["The crystal is so anisotropic that its polycrystal's shear modulus, and what follows from that, is only a rough guide."]}, "run_times": {"this_property": ["r²SCAN relaxation in a fixed cell for the elastic constants, 3 runs (20 atoms, 48 k-points): from 29 s to 34 s (both of those: 6 steps) on 16 vCPUs, summing to 94 s.", "r²SCAN relaxation in a fixed cell for the elastic constants, 2 runs (20 atoms, 48 k-points, 6 steps): 4 s each on one H100 GPU.", "r²SCAN relaxation in a fixed cell for the elastic constants, 2 runs (20 atoms, 48 k-points): 35 s (3 steps) and 3.4 min (6 steps) on 4 vCPUs (Intel Xeon).", "Together these used 41 vCPU-minutes and 8 s of an H100."]}}